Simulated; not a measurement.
{"formula": "GaAs", "space_group": "F-43m", "property": "the elastic constants, and the bulk, shear and Young's moduli", "method": {"name": "small strains, starting from the crystal as relaxed in r²SCAN", "program": "our DFT code", "run_in": "r²SCAN", "as_run": ["Our DFT code strained the relaxed crystal, in r²SCAN."], "in_general": "The cell is strained slightly along each independent direction, its atoms are relaxed, and the elastic constants are read from the stresses, in the ground state's own method and magnetic order. The moduli are Hill's means for a dense polycrystal at 0 K. They say how a perfect crystal gives at first, and nothing of when it yields or breaks. Our DFT code, VASP or ABINIT gives the forces and stresses, and our own scripts fit the constants to them. Outside our DFT code they also relax the atoms, and they correct VASP's stress for its cutoff."}, "notes": ["Our DFT code strained the relaxed crystal, in r²SCAN."], "structure": {"cell": {"a": 5.666}, "sites": [["Ga", "4a", 0, 0, 0], ["As", "4c", 0.25, 0.25, 0.25]], "relaxed_in": "r²SCAN", "starting_structure": "a measured one from the Crystallography Open Database"}, "values": {"bulk_modulus_in_GPa": 72, "shear_modulus_in_GPa": 48, "Young's_modulus_in_GPa": 117}, "notes_on_the_results": {"notes": ["Elastic constants in GPa (atoms relaxed under strains of about 1%): C₁₁ = 117, C₁₂ = 50.0, C₄₄ = 60.4.", "A polycrystal, by Hill's mean: bulk modulus 72.4 GPa, shear modulus 47.7 GPa, Young's modulus 117 GPa, Poisson's ratio 0.23."]}, "run_times": {"this_calculation": ["Our DFT code, r²SCAN relaxation in a fixed cell for the elastic constants, 2 runs (2 atoms, 10×10×10 k-mesh, 3 steps): 16 to 48 s each on 4 vCPUs (Intel Xeon)."]}}